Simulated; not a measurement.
{"formula": "Sc2Ni2Rh4C", "space_group": "I4/mmm", "property": "magnetic moments under pressure", "method": {"name": "r²SCAN, from cells of slightly less and more volume with the shape and atoms relaxed, at 0 K", "program": "dft", "known_error": "In our tests of r²SCAN on three strongly magnetic metals, the net moment's fall with pressure was within 12% of the measured one in two of them, but three times too small in YFe₂, and in 29 crystals whose d ln m/d ln V was 1 or more, another meta-GGA found no magnetic order in half, and typically differed by a factor of two in the rest."}, "notes": ["The remaining notes are on the crystal's structure and ground state.", "r²SCAN can give a metal moments that are too large, or that the real one lacks, and can choose the wrong order."], "values": {"log_moment_slope_with_log_volume": 1.15, "hydrostatic_bulk_modulus_GPa": 203}, "structure": {"cell": {"a": 5.628, "c": 7.484}, "sites": [["Sc", "4d", 0, 0.5, 0.25], ["Ni", "4e", 0, 0, 0.2546], ["Rh", "8h", 0.255, 0.255, 0], ["C", "2a", 0, 0, 0]], "relaxed_in": "r²SCAN", "starting_structure": "a guess, made by putting other elements into another crystal's structure, and relaxing or resizing it with learned potentials"}, "ground_state": {"method": "r²SCAN", "program": "dft", "energy_above_hull_meV_per_atom": 0, "magnetic_order": "ferromagnetic"}, "notes_on_the_results": {"notes": ["With 2% less and more volume (steps of 0.02 in ln V), and the shape and atoms relaxed, in the same magnetic order, the pressure changes by +4.26 and −3.88 GPa, which is a bulk modulus of 203 GPa. Each 1% of volume changes a by 0.32% and c by 0.37%.", "The integral of the spin density's size, which is 0.22 μB per atom, changes by −2.33% when squeezed and by +2.26% when stretched, so d ln m/d ln V is 1.15. The net moment changes by −0.017 and +0.015 μB per formula unit."]}, "run_times": {"this_property": ["r²SCAN relaxation in a fixed cell, 5 runs (9 atoms, 9×9×9 k-mesh, spin-polarised): from 15 s (2 steps) to 25 s (4 steps) on 16 vCPUs (AMD EPYC), summing to 98 s."]}}